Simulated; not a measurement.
{"formula": "Ba3InS4Cl", "space_group": "I4/mcm", "property": "an insulator's gap by GW with its levels iterated, and r²SCAN's screening held", "method": {"name": "evGW₀, starting from the crystal as relaxed in r²SCAN+rVV10", "program": "VASP 6.6.1; our DFT code", "as_run": ["evGW₀, by VASP on top of our DFT code's G₀W₀, on the structure that r²SCAN+rVV10 relaxed in our DFT code, without spin–orbit coupling or phonons. The levels in G are iterated, while the orbitals and the screening stay r²SCAN's."], "by_quantity": ["band gap, least direct gap: evGW₀"], "in_general": "The quasiparticle levels are put back into the Green's function until they reproduce themselves, while the orbitals and the screening stay r²SCAN's. That suits s and p semiconductors, and fails where r²SCAN's bands are poor. Spin–orbit coupling and phonons are left out. On nine simple solids it missed measured gaps, with phonons' effect removed, by 0.1 eV on average and 0.4 at worst. Our DFT code calculates the first step and VASP the further cycles. Our own scripts extrapolate the first step in plane waves and k-points, add the cycles' change, and interpolate onto denser bands."}, "notes": ["evGW₀, by VASP on top of our DFT code's G₀W₀, on the structure that r²SCAN+rVV10 relaxed in our DFT code, without spin–orbit coupling or phonons. The levels in G are iterated, while the orbitals and the screening stay r²SCAN's."], "structure": {"cell": {"a": 8.335, "c": 14.435}, "sites": [["Ba", "4a", 0, 0, 0.25], ["Ba", "8h", 0.1533, 0.6533, 0], ["In", "4b", 0, 0.5, 0.25], ["S", "16l", 0.1597, 0.6597, 0.3574], ["Cl", "4c", 0, 0, 0]], "relaxed_in": "r²SCAN+rVV10", "starting_structure": "a measured one from the Crystallography Open Database"}, "values": {"band_gap_by_evGW₀_in_eV": 4.73, "least_direct_gap_by_evGW₀_in_eV": 4.88}, "notes_on_the_results": {"notes": ["Band gap by evGW₀: 4.73 eV, indirect, from Γ to the zone-boundary point k = (0, 0, 1). The least direct gap is 4.88 eV, at the zone-boundary point k = (0, 0, 1). Here k is in the reciprocal axes of the conventional cell.", "Between the two edge states r²SCAN gives a gap of 3.29 eV, one step of GW from it gives 4.52 and evGW₀ gives 4.73.", "One step keeps only the share Z of the correction, 0.78 at the top and 0.82 at the bottom, and iterating the levels restores part of the rest.", "Convergence: the first step is our DFT code's, extrapolated in its k-mesh and basis, with a remainder that is fitted to higher cutoffs in small cells. What the cycles add to it is VASP's, on 4 k-points with the screening cut off at 100 eV. The numerical error is about ±0.09 eV, its largest part from the first step's extrapolations.", "Spin–orbit coupling changes r²SCAN's gap by under 0.02 eV, which isn't included."], "on_the_method": {"caveats": ["The numerical error is about ±0.09 eV, its largest part from the first step's extrapolations."], "uncertainty_of_the_calculation": {"band gap": "0.09 eV"}}}, "run_times": {"this_calculation": ["Our DFT code, G₀W₀@r²SCAN quasiparticle energies with their ground state, 3 runs (18 atoms): from 33 s (9 k-points, 1,213 bands, 100 eV screening cutoff) to 55 s (16 k-points, 1,213 bands, 100 eV screening cutoff) on 16 vCPUs (Intel Xeon), summing to 2.1 min.", "Our DFT code, G₀W₀@r²SCAN quasiparticle energies with their ground state, 2 runs (18 atoms, 1 k-point): 21 s (1,213 bands, 100 eV screening cutoff) and 37 s (1,307 bands, 105 eV screening cutoff) on 4 vCPUs (AMD EPYC).", "Our DFT code, G₀W₀@r²SCAN quasiparticle energies with their ground state (18 atoms, 1 k-point, 4,856 bands, 260 eV screening cutoff): 59 s on 60 vCPUs (AMD EPYC).", "Our DFT code, r²SCAN+rVV10 single point with band energies (18 atoms, 16 k-points, bands at 4 k-points): 10 s on 4 vCPUs (AMD EPYC).", "Our DFT code, r²SCAN single point, 2 runs (18 atoms): 8 s (16 k-points) and 17 s (75 k-points) on 4 vCPUs (AMD EPYC).", "Our DFT code, r²SCAN single point with band energies (18 atoms, 16 k-points, bands at 38 k-points): 10 s on 16 vCPUs (AMD EPYC).", "Our DFT code, r²SCAN single point with band energies, 2 runs (18 atoms, 16 k-points): 15 s (bands at 13 k-points) and 15 s (bands at 6 k-points) on 4 vCPUs (AMD EPYC).", "Our DFT code, r²SCAN+SOC single point with band energies (18 atoms, 16 k-points, with a search for the band edges over many further k-points): 45 s on 16 vCPUs (AMD EPYC)."]}}